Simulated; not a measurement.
{"subject": "Segregation of Ti in place of Al to the coincidence interface of Al3Sc(111) with Ru(0001)", "series": ["Guests in place of Al at the coincidence interface of Al3Sc(111) with Ru(0001), in which the guest changes", "Ti in place of Al at the interfaces of Al3Sc (L12), in which the other material or the faces that meet changes"], "method": "Plane-wave PAW r²SCAN, at a cutoff of 450 eV, with no spin–orbit coupling, zero-point energy or entropy. The periodic cell has 124 sites and one guest for every 0.87 nm² of the interface, 10.0 Å from its images. Its size is fixed, and its second interface, whose atoms are held, is 14.1 Å away across the Al3Sc. The learned potential PET-MAD proposed forms at the interface from 48 starts. r²SCAN relaxed 7 of those forms, mostly the likeliest to be lowest. The perfect crystal, in a cell of 108 sites, was searched likewise. Throughout, the perfect crystal included, the guest replaces one Al atom. It may prefer another sort of site, which isn't compared here. A guest beside a vacancy wasn't tried, and a large one may lie lower there. Nor was it tried on the sites of the Ru or inside that, where it may lie lower. Relaxations ran to 0.015 eV/Å, looser than the program's default, on 4 k-points with a Gaussian smearing of 0.25 eV. Each energy is a single point on 27 k-points, at a smearing of 0.15 eV, with a search for lower electronic states, extrapolated to no smearing. In those the program solves a few k-points and interpolates to the rest, which isn't its default, and the search's trials take a coarser mesh. The other cells' meshes are about as dense. The other methods are such single points on r²SCAN's lowest structures, scaled to their own volume of Al3Sc: PBEsol (360 eV, lengths × 0.9961) and RPBE (360 eV, lengths × 1.0128). Neighbours are an element's atoms up to 1.25 times as far as its nearest. A segregation energy is a form's energy less that of the guest's lowest form in the perfect crystal, so a negative one means that the interface binds it. Whether the guest would dissolve or precipitate isn't tested.", "known_errors": "In our tests on 6 cases at interfaces, twice the area moved the lowest segregation energy by 0.04 eV on average (8% of the mean size, and at most 0.11 eV), and the change in the work of separation by 0.07 eV on average (8% of the mean size, and at most 0.18 eV). Harder searches on other potentials found a form over 0.05 eV lower, in the bulk or at the interface, in none of 20 random cases, and on the faces in 4 of 20. None of those tests had a compound wire or SiO2. ", "lab_check": "Too few measurements could be compared to pass or fail our segregation energies at interfaces. Against the only one, a loosely measured enthalpy at Al's interface with Al₂O₃, r²SCAN bound the guest too weakly, by 57% of the measured size.", "clean_interface": {"method": "r²SCAN", "surface_cells_of_wire_and_partner": [3, 13], "angle_between_their_shortest_lattice_vectors_deg": 16.1, "wire_strain_percent": 0, "partner_principal_strains_percent": [2.7, 2.7], "wire_thickness_A": 14.1, "partner_thickness_A": 8.5, "wire_atoms_in_a_full_layer": 12, "wire_atoms_added_at_the_interface": 0, "wires_outer_layers": [{"atoms": 12, "spacing_from_the_partners_first_layer_A": 2.17}], "pairs_across_the_interface": {"Al-Ru": {"shortest_A": 2.42, "within_3.2_A": {"pairs_per_nm2": 31.1, "mean_A": 2.71}}, "Sc-Ru": {"shortest_A": 2.45, "within_3.79_A": {"pairs_per_nm2": 15.0, "mean_A": 3.11}}}, "work_of_separation_J_m2": 3.97, "work_of_parting_one_layer_within_the_wire_J_m2": 2.54, "found_by": "learned potentials' searches over translations and the number of the wire's formula units, with the lowest forms relaxed in r²SCAN. The orientation and termination were chosen, and the interface was kept sharp."}, "in_the_perfect_crystal": [{"form": "in place of Al", "r²SCAN": {"site_without_the_guest": {"neighbours": "4 Sc at a mean 2.89 Å and 8 Al at a mean 2.89 Å", "Voronoi_volume_A3": 17.1}, "guest_to_neighbours_A": {"Al": [2.86, 2.86, 2.86, 2.86, 2.86, 2.86, 2.86, 2.86], "Sc": [2.93, 2.93, 2.93, 2.93]}, "guest_Voronoi_volume_A3": 16.9, "largest_move_of_the_host_A": 0.05, "guest_Bader_charge_e": 0.7, "guest_Hirshfeld_moment_muB": 1.27}, "PBEsol": {"guest_Hirshfeld_moment_muB": 0.66}, "RPBE": {"guest_Hirshfeld_moment_muB": 1.03}}], "at_the_interface": [{"form": "in place of Al, 1.1 Å from the plane", "such_places_per_nm2": 3.46, "r²SCAN": {"site_without_the_guest": {"neighbours": "3 Ru at a mean 2.71 Å, 6 Al at a mean 2.90 Å and 3 Sc at a mean 2.96 Å", "Voronoi_volume_A3": 16.5}, "guest_off_that_site_A": 0.33, "guest_to_neighbours_A": {"Ru": [2.27, 2.7], "Al": [2.7, 2.8, 2.85, 2.9, 3.01, 3.06], "Sc": [2.97, 3.05, 3.22]}, "guest_Voronoi_volume_A3": 16.3, "largest_move_of_the_host_A": 0.36, "guest_Bader_charge_e": 1.02, "guest_Hirshfeld_moment_muB": 0.0, "segregation_energy_eV": -0.42}, "PBEsol": {"guest_Hirshfeld_moment_muB": 0.0}, "RPBE": {"guest_Hirshfeld_moment_muB": 0.0}}, {"form": "in place of Al, 1.0 Å from the plane", "such_places_per_nm2": 3.46, "r²SCAN": {"site_without_the_guest": {"neighbours": "3 Ru at a mean 2.69 Å, 6 Al at a mean 2.95 Å and 3 Sc at a mean 2.89 Å", "Voronoi_volume_A3": 16.4}, "guest_to_neighbours_A": {"Ru": [2.28, 2.69], "Al": [2.68, 2.85, 2.86, 3.02, 3.04, 3.09], "Sc": [2.98, 3.01, 3.01]}, "guest_Voronoi_volume_A3": 16.3, "largest_move_of_the_host_A": 0.27, "guest_Bader_charge_e": 0.99, "guest_Hirshfeld_moment_muB": 0.0, "segregation_energy_eV": -0.41}}, {"form": "in place of Al, 1.0 Å from the plane (the tightest site)", "such_places_per_nm2": 3.46, "r²SCAN": {"site_without_the_guest": {"neighbours": "3 Ru at a mean 2.74 Å, 6 Al at a mean 2.92 Å and 3 Sc at a mean 2.93 Å", "Voronoi_volume_A3": 16.2}, "guest_to_neighbours_A": {"Ru": [2.38, 2.4], "Al": [2.69, 2.69, 3.04, 3.06, 3.07, 3.1], "Sc": [2.96, 2.99, 3.16]}, "guest_Voronoi_volume_A3": 16.0, "largest_move_of_the_host_A": 0.08, "guest_Bader_charge_e": 1.05, "guest_Hirshfeld_moment_muB": 0.0, "segregation_energy_eV": -0.34}}, {"form": "in place of Al, 3.5 Å from the plane", "such_places_per_nm2": 3.46, "r²SCAN": {"site_without_the_guest": {"neighbours": "4 Sc at a mean 2.86 Å and 8 Al at a mean 2.92 Å", "Voronoi_volume_A3": 17.1}, "guest_to_neighbours_A": {"Al": [2.83, 2.83, 2.86, 2.89, 2.9, 2.9, 2.92, 2.92], "Sc": [2.86, 2.88, 2.92, 2.93]}, "guest_Voronoi_volume_A3": 17.0, "largest_move_of_the_host_A": 0.05, "guest_Bader_charge_e": 0.66, "guest_Hirshfeld_moment_muB": 1.26, "segregation_energy_eV": -0.15}}, {"form": "in place of Al, 3.5 Å from the plane", "such_places_per_nm2": 3.46, "r²SCAN": {"site_without_the_guest": {"neighbours": "8 Al at a mean 2.91 Å and 4 Sc at a mean 2.89 Å", "Voronoi_volume_A3": 17.3}, "guest_to_neighbours_A": {"Al": [2.81, 2.83, 2.84, 2.89, 2.9, 2.91, 2.95, 2.96], "Sc": [2.89, 2.91, 2.96, 2.97]}, "guest_Voronoi_volume_A3": 17.2, "largest_move_of_the_host_A": 0.07, "guest_Bader_charge_e": 0.68, "guest_Hirshfeld_moment_muB": 1.15, "segregation_energy_eV": -0.05}}, {"form": "in place of Al, 3.5 Å from the plane (the roomiest site)", "such_places_per_nm2": 3.46, "r²SCAN": {"site_without_the_guest": {"neighbours": "8 Al at a mean 2.92 Å and 4 Sc at a mean 2.90 Å", "Voronoi_volume_A3": 17.5}, "guest_to_neighbours_A": {"Al": [2.83, 2.83, 2.88, 2.9, 2.9, 2.92, 2.92, 2.93], "Sc": [2.89, 2.96, 2.97, 2.98]}, "guest_Voronoi_volume_A3": 17.3, "largest_move_of_the_host_A": 0.08, "guest_Bader_charge_e": 0.68, "guest_Hirshfeld_moment_muB": 1.25, "segregation_energy_eV": 0.04}}], "lowest_form": {"segregation_energy_eV": {"r²SCAN": -0.42, "PBEsol": -0.58, "RPBE": -0.44}, "agreement": "The methods agree on the sign. In r²SCAN, PBEsol and RPBE the interface binds the guest. They span 0.16 eV, or 28% of the largest."}, "cohesion": {"method": "The cell is parted between its two materials by 13 Å of vacuum, with a dipole correction, and relaxed. The change in the work of separation is the guest's energy on the faces less that in its lowest form at the interface (Rice and Wang's measure), so a positive one strengthens it and a negative one embrittles it. This is ideal brittle parting, with no plasticity, and it matters only as far as the guest gathers there. r²SCAN relaxed 3 of the potential's forms on the faces. The two materials stay joined at the cell's second interface.", "lab_check": "This sort missed its lab check, of the sign of a guest's effect on adhesion. With the guest in the lowest form that counted on either face, r²SCAN (in some cases r²SCAN+rVV10) had the right sign in 12 of 13 cases where it lowers a measured adhesion, and in 6 of 11 where it raises one (3 of 11 before we found values on oxides' faces unsound, and stopped counting them). With the guest kept on the wire's face those were 9 of 13 and 9 of 11. Most of the measurements are loose, and a bare face can be far more reactive than a real one.", "doubts": ["Some of these results are doubtful; see the notes after them."], "with_the_guest_on_the_face_of_the_wire": {"form": "in place of Al, 2.4 Å beneath the outermost plane of the face of Al3Sc", "r²SCAN": {"site_without_the_guest": {"neighbours": "8 Al at a mean 2.92 Å and 4 Sc at a mean 2.88 Å", "Voronoi_volume_A3": 17.3}, "guest_to_neighbours_A": {"Al": [2.85, 2.85, 2.88, 2.88, 2.91, 2.91, 2.92, 2.92], "Sc": [2.87, 2.92, 2.92, 2.98]}, "guest_Voronoi_volume_A3": 17.3, "largest_move_of_the_host_A": 0.08, "guest_Bader_charge_e": 0.67, "guest_Hirshfeld_moment_muB": 1.22, "change_in_work_function_eV": -0.06, "segregation_energy_eV": 0.03}, "PBEsol": {"guest_Hirshfeld_moment_muB": 0.68}, "RPBE": {"guest_Hirshfeld_moment_muB": 0.96}, "change_in_work_of_separation_eV_per_guest": {"r²SCAN": 0.45, "PBEsol": 0.62, "RPBE": 0.53}, "at_this_coverage": {"r²SCAN": {"J_m2": 0.08, "percent_of_the_clean_work": 2.1}}, "agreement": "The methods agree on the sign. In r²SCAN, PBEsol and RPBE it raises the work of this parting, which isn't the easiest. They span 0.17 eV, or 27% of the largest."}, "with_the_guest_on_the_face_of_the_other_material": {"form": "1.7 Å beyond the outermost plane of the face of Ru, with one Al site left empty on the other face", "r²SCAN": {"site_without_the_guest": {"neighbours": "6 Al at a mean 2.91 Å and 3 Sc at a mean 2.94 Å"}, "guest_to_neighbours_A": {"Ru": [2.36, 2.36, 2.37]}, "largest_move_of_the_host_A": 0.22, "guest_Bader_charge_e": 1.1, "guest_Hirshfeld_moment_muB": 0.0, "change_in_work_function_eV": -0.81, "segregation_energy_eV": -0.27}, "PBEsol": {"guest_Hirshfeld_moment_muB": 0.0}, "RPBE": {"guest_Hirshfeld_moment_muB": 0.0}, "change_in_work_of_separation_eV_per_guest": {"r²SCAN": 0.14, "PBEsol": 0.23, "RPBE": 0.26}, "at_this_coverage": {"r²SCAN": {"J_m2": 0.03, "percent_of_the_clean_work": 0.7}}, "agreement": "The methods agree on the sign. In r²SCAN, PBEsol and RPBE it raises the work of separation of the interface. They span 0.12 eV, or 46% of the largest."}, "notes_on_the_results": {"doubts": ["The clean Al3Sc parts more easily within itself, so this isn't where the joint would break, and its own atoms may also gain by staying on the other face."]}}, "structure": {"about": "The lowest form at the interface, relaxed in r²SCAN, in Å, from the guest outwards. The interface is normal to z.", "cell": [[8.669, 5.005, 0.0], [-8.669, 5.005, 0.0], [0.0, 0.0, 22.54]], "atoms": "Ti 0.00 0.00 0.00; Ru -0.11 1.08 2.00; Al -1.52 -2.23 -0.07; Ru 0.46 -1.73 2.02; Al 1.57 -2.31 -0.08; Al 1.09 2.63 -0.17; Al 1.32 -0.60 -2.51; Sc 2.94 0.31 -0.27; Al -1.53 -0.61 -2.52; Sc -3.03 0.24 -0.27; Al -1.53 2.65 -0.09; Ru -2.12 -0.98 2.02; Sc -0.17 1.89 -2.60; Ru 2.48 0.18 2.14; Ru -2.79 1.76 1.99; Al -0.13 -3.08 -2.57; Ru 2.03 2.90 2.04; Al 2.71 1.93 -2.59; Ru -0.69 3.68 2.03; Ru 0.98 -0.20 4.16; Al -3.03 1.92 -2.58; Ru -1.64 0.57 4.10; Ru -1.45 -3.69 2.03; Ru 3.21 -2.49 2.03; Sc -0.14 -4.74 -0.23; Ru -1.01 -2.14 4.13; Ru 0.41 2.54 4.14; Sc 2.78 -3.10 -2.57; Al 4.45 -2.15 -0.11; Al 4.21 -0.58 -2.60; Sc -3.07 -3.07 -2.55; Al -4.67 -2.05 -0.11; Sc -0.17 -1.44 -4.92; Ru -4.71 -0.24 2.02; Al 1.27 1.06 -4.93; Al -4.50 -0.59 -2.58; Al -1.62 1.06 -4.93; Ru 1.67 -2.87 4.13; Ru 3.03 1.72 4.15; Ru 4.59 2.01 2.08; Ru 5.18 -0.65 2.03; Ru 3.69 -0.98 4.14; Ru -3.65 -1.38 4.12; Ru -2.26 3.27 4.11; Al 5.72 0.53 -0.04; Al 2.71 -1.43 -4.93; Al -5.96 0.30 -0.08; Al -3.06 -1.45 -4.93; Al -0.18 3.57 -4.94; Ru -4.31 1.36 4.10; Ru -0.07 0.98 6.19; Ru -0.29 -4.80 4.14; Al 1.27 -3.94 -4.94; Ru 0.54 -1.75 6.20; Al -1.63 -3.93 -4.93; Al 4.16 1.07 -4.94; Ru -2.10 -0.98 6.17; Ru 2.58 0.19 6.19; Al -4.52 1.07 -4.94; Ru -2.71 1.73 6.15; Ru 5.71 0.91 4.14; Ru 1.95 2.94 6.20; Ru -0.71 3.67 6.20; Al -0.21 0.23 -7.29; Ru -1.42 -3.68 6.21; Ru 3.25 -2.49 6.19; Al 7.05 -0.59 -2.55; Ru -6.31 -0.54 4.12; Sc 5.60 -1.44 -4.93; Ru -7.40 0.64 2.02; Al 1.24 -2.28 -7.30; Ru -4.75 -0.15 6.16; Sc 2.68 0.22 -7.30; Al -1.65 -2.28 -7.30; Al -7.38 -0.61 -2.55; Sc -5.96 -1.43 -4.93; Al 1.23 2.72 -7.30; Sc -3.10 0.22 -7.29; Al -1.65 2.72 -7.30; Ru 4.59 2.10 6.20; Ru 5.30 -0.62 6.19; Ru 1.06 -0.21 8.27; Ru -1.56 0.49 8.21; Ru 0.45 2.49 8.27; Ru -1.11 -2.15 8.31; Al 4.12 -2.29 -7.29; Sc -0.21 -4.79 -7.32; Al -4.53 -2.29 -7.29; Ru 1.70 -2.81 8.27; Ru 3.02 1.74 8.27; Ru -3.73 -1.34 8.21; Ru 3.74 -0.93 8.27; Ru -2.17 3.16 8.31; Al 5.57 0.23 -7.30; Ru -4.23 1.45 8.21; Al -5.99 0.22 -7.30; Ru -0.28 -4.81 8.34; Ru -7.42 0.60 6.21; Al 1.22 -0.60 -9.66; Al -1.69 -0.60 -9.64; Sc -0.23 1.90 -9.67; Ru 5.67 0.92 8.27; Al -0.23 -3.13 -9.68; Al 2.66 1.86 -9.65; Al -3.15 1.87 -9.64; Ru -6.24 -0.41 8.31; Al 4.08 -0.61 -9.65; Sc 2.63 -3.12 -9.66; Al 1.15 1.12 10.38; Sc -3.11 -3.14 -9.66; Sc -0.22 -1.36 10.57; Al -4.55 -0.63 -9.65; Al -1.81 1.17 10.52; Al 2.54 -1.52 10.38; Al -0.38 3.57 10.38; Al -3.01 -1.46 10.52; Al 4.13 1.00 10.38; Al -1.65 -3.90 10.38; Al 1.18 -4.08 10.38; Sc 2.67 3.42 10.57; Al -4.70 0.89 10.52; Sc 5.37 -1.46 10.57; Al 6.99 -0.62 -9.69; Al -7.47 -0.62 -9.68"}, "run_times": ["relaxations with the learned potential PET-MAD, which propose the guest's sites, 3 runs (108 to 124 atoms): 77 to 211 s each on 16 vCPUs (AMD EPYC, Intel Xeon).", "r²SCAN relaxation, 20 runs (108 to 124 atoms): 72 to 656 s each on 8 vCPUs (AMD EPYC, AMD EPYC 9755, Intel Xeon).", "r²SCAN single point, with a search for lower electronic states, in the DFT code, 2 runs (108 atoms): 221 to 897 s each on 8 vCPUs (AMD EPYC, Intel Xeon).", "r²SCAN single point, with a search for lower electronic states, in the DFT code, 13 runs (108 to 124 atoms): 191 to 1,056 s each on 16 vCPUs (AMD EPYC, Intel Xeon).", "PBEsol stresses of the perfect crystal, for its lattice, in the DFT code (4 atoms): 5 s on 16 vCPUs (AMD EPYC).", "PBEsol single point, with a search for lower electronic states, in the DFT code, 3 runs (108 to 124 atoms): 132 to 298 s each on 16 vCPUs (AMD EPYC, Intel Xeon).", "PBEsol single point, with a search for lower electronic states, in the DFT code (108 atoms): 75 s on 8 vCPUs (AMD EPYC).", "RPBE stresses of the perfect crystal, for its lattice, in the DFT code (4 atoms): 5 s on 16 vCPUs (AMD EPYC).", "RPBE single point, with a search for lower electronic states, in the DFT code, 3 runs (108 to 124 atoms): 140 to 222 s each on 16 vCPUs (AMD EPYC, Intel Xeon).", "RPBE single point, with a search for lower electronic states, in the DFT code (108 atoms): 100 s on 8 vCPUs (AMD EPYC).", "r²SCAN single point, with a search for lower electronic states, in the DFT code (124 atoms): 45 s on one H200.", "r²SCAN relaxation, in which at least one calculation stopped for want of memory: 428 s on 8 vCPUs (Intel Xeon).", "r²SCAN relaxation (124 atoms): 17 s on one H100.", "r²SCAN single point, with a search for lower electronic states, in the DFT code (124 atoms): 55 s on one H100.", "PBEsol single point, with a search for lower electronic states, in the DFT code, 2 runs (124 atoms): 21 to 29 s each on one H100.", "PBEsol single point, with a search for lower electronic states, in the DFT code (124 atoms): 22 s on one H200.", "RPBE single point, with a search for lower electronic states, in the DFT code, 2 runs (124 atoms): 22 to 23 s each on one H100.", "RPBE single point, with a search for lower electronic states, in the DFT code (124 atoms): 21 s on one H200."]}